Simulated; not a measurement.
{"formula": "Ba2HfSeS3", "space_group": "Immm", "property": "effective masses", "method": {"name": "r²SCAN+rVV10 without spin–orbit coupling or phonons, as the bare bands' conductivity masses, averaged over each edge's carriers at 300 K", "program": "The DFT code and BoltzTraP2 26.3.1", "known_error": "In our tests against HSE06 with spin–orbit coupling, r²SCAN's mean masses were 8% off for the electrons of 12 semiconductors and 13% off for the holes of nine, which were mostly too light."}, "notes": ["A carrier's mass is the harmonic mean over directions.", "The distance to the next band is the least at one k-point, among the states within 0.1 eV of the edge.", "Values are capped at 50 mₑ. A heavier mass is only rough, and the interpolation's noise can make it far too light.", "Coordinates of k are in the reciprocal axes of the conventional cell."], "caution": "The crystal's structure or ground state is in some doubt; see the notes after the results.", "structure": {"cell": {"a": 4.929, "b": 5.123, "c": 15.747}, "sites": [["Ba", "4i", 0, 0, 0.3562], ["Hf", "2a", 0, 0, 0], ["Se", "2d", 0.5, 0, 0.5], ["S", "2b", 0, 0.5, 0.5], ["S", "4i", 0, 0, 0.1624]], "relaxed_in": "r²SCAN+rVV10", "starting_structure": "a calculated one from the Alexandria database"}, "values": {"electron_mass_mₑ": 0.27, "electron_masses_by_direction_mₑ": {"along a": 0.17, "along b": 0.19, "along c": "over 50"}, "electron_density_of_states_mass_mₑ": 0.86, "effective_density_of_conduction_states_at_300_K_per_cm3": 2e+19, "conduction_bottom_at": "Γ", "distance_to_the_next_conduction_band_eV": 0.88, "hole_mass_mₑ": 0.98, "hole_masses_by_direction_mₑ": {"along c": 0.58, "along b": 1.3, "along a": 1.8}, "hole_density_of_states_mass_mₑ": 2.2, "effective_density_of_valence_states_at_300_K_per_cm3": 8.3e+19, "valence_top_at": "zone-boundary point k = (0.5, 0.5, 0)", "distance_to_the_next_valence_band_eV": 0.0}, "ground_state": {"method": "r²SCAN+rVV10", "program": "dft", "energy_above_hull_meV_per_atom": 79, "magnetic_order": "none"}, "notes_on_the_results": {"notes": ["Electrons, whose edge lies at Γ: 0.17 mₑ along a, 0.19 along b and 300 along c, with a harmonic mean of 0.27. Their density-of-states mass, with all bands and valleys, is 0.86 mₑ. At the edge's own wavevector, the next band lies 0.96 eV higher. Among the states within 0.1 eV of the edge, that vertical distance falls to about 0.88 eV.", "The remaining notes are on the crystal's structure and ground state.", "At its size, the gap in r²SCAN+rVV10 is typically 20 to 40% too narrow, by our tests, and can be under half the real one."]}, "run_times": {"this_property": ["r²SCAN+rVV10 single point with band energies (7 atoms, 64 k-points, bands at 59 k-points): 14 s on 4 vCPUs (AMD EPYC).", "r²SCAN+rVV10 single point with band energies, 5 runs (7 atoms, 64 k-points): from 12 s (bands at 251 k-points) to 14 s (bands at 320 k-points) on 16 vCPUs (AMD EPYC), summing to 63 s.", "BoltzTraP2, band interpolation and Boltzmann transport (7 atoms, 4 bands, 815 irreducible k-points): 42 s on 4 vCPUs (AMD EPYC).", "Together these used 21 vCPU-minutes."]}}